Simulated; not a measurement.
{"formula": "AgMnOTe", "space_group": "P4/nmm", "property": "magnetocrystalline anisotropy and orbital moments", "method": {"name": "r²SCAN with spin–orbit coupling, in the projected form, by second variation, summed by tetrahedra", "program": "dft", "known_error": "On 20 ferromagnetic metals in our tests, given their measured structures and orders, it had the measured easy direction for 16 and the anisotropy constant within a factor of two for 10, but another order can reverse its sign. r²SCAN has no unique form for spins that can tilt. On 60 random magnets with small cells, in the DFT code but with smearing, older PAW data and coarser k-meshes, the spin–orbit part in its multicollinear form, which we trust less, differed from the projected form's by a median of 21%, and had the other sign for 6. In the projected form, second variation came within 10% of self-consistent runs for 56 of the 58 of those that had both."}, "notes": ["In the calculated order, spins are opposed in all of the Mn–Mn pairs at 2.94 Å and in none at 3.96 Å. The real crystal's pattern can be another.", "The anisotropy is for 0 K, and includes the dipolar energy. We haven't tested the orbital moments against measurements.", "The remaining notes are on the crystal's structure and ground state.", "r²SCAN can give a metal moments that are too large, or that the real one lacks, and can choose the wrong order."], "structure": {"origin_choice": 2, "cell": {"a": 3.958, "c": 10.156}, "sites": [["Ag", "2c", 0.25, 0.25, 0.3655], ["Mn", "2c", 0.25, 0.25, 0.9564], ["O", "2a", 0.75, 0.25, 0], ["Te", "2c", 0.25, 0.25, 0.6769]], "relaxed_in": "r²SCAN", "starting_structure": "a calculated one from the Open Quantum Materials Database"}, "values": {"anisotropy_constant_MJ_per_m3": 0.24, "anisotropy_energy_meV_per_magnetic_atom": 0.12, "easy_axis": "c", "direction_is_clear_of_the_k_point_error": true, "orbital_moments_μB": {"spins along c": {"Mn": -0.012, "Te": 0.0}, "spins along a": {"Mn": 0.008, "Te": -0.007}}}, "ground_state": {"method": "r²SCAN", "program": "dft", "energy_above_hull_meV_per_atom": 81, "magnetic_order": "antiferromagnetic"}, "notes_on_the_results": {"notes": ["Spin–orbit coupling is added to the collinear state by second variation. In r²SCAN the spin moments within atomic spheres are Mn ±3.73 μB.", "The easy axis is c. Spins at right angles to it, along a, cost 0.121 meV per magnetic atom more, so K = 0.243 MJ/m³, to within about 0.055 from the k-points and how they are summed.", "In meV per magnetic atom, the energy along a less that along c is made of +0.082 from spin–orbit coupling in second variation with smearing, +0.011 from removing the smearing and +0.027 from the dipolar fields between the atoms (without a sample's shape). Half the change in each element's spin–orbit energy is Ag +0.006, Mn +0.119, O −0.002, Te −0.055. That splits what two elements cause together equally between them, and would add up to the first part if second order were exact.", "Orbital moments are means over a site's atoms, projected on orthogonalised (Löwdin) atomic orbitals, in second variation, and positive where parallel to the atom's spin.", "The dipolar part is summed over the spin density of the run without spin–orbit coupling. It leaves out each atom's field on itself, taking an atom to be all the points that lie nearest to it. With touching spheres as the atoms, it would be +0.053 meV per magnetic atom, in place of +0.027.", "In its projected form, r²SCAN sees the spin density only along the direction that is being tested, so a tilt of the spins away from that direction has no exchange field.", "The finest k-mesh has 7,776 points. The directions' energies are summed on it by tetrahedra, which have no smearing but converge more slowly with the k-mesh. The density, the spin and orbital moments and the elements' shares have a Gaussian smearing of 0.1 eV. The PAW data and the cutoff, of 594 eV, are the defaults of the DFT code."]}, "run_times": {"this_property": ["r²SCAN single point (8 atoms, 288 k-points, spin-polarised): 35 s on 4 vCPUs (Intel Xeon).", "NumPy and SciPy, dipolar sum over the spin density: 7 s on 4 vCPUs (Intel Xeon).", "r²SCAN single point with force-theorem magnetic anisotropy, continued from the converged state, 2 runs (8 atoms, 288 k-points, spin-polarised): 4.8 min (2,304-point k-mesh for the non-self-consistent bands) and 9.0 min (7,776-point k-mesh for the non-self-consistent bands) on 4 vCPUs (Intel Xeon).", "Together these used 58 vCPU-minutes."]}}